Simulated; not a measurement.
{"formula": "BaAu3Ga", "space_group": "I4mm", "property": "Mössbauer parameters", "of": {"nucleus": "197Au"}, "method": {"name": "r²SCAN", "program": "dft", "known_error": "Those of linear gold(I) were 11 to 38% too small, and those of square-planar gold(III) up to 1.9 mm/s off, most of all where the measured one is near zero."}, "notes": ["Spin–orbit coupling is left out, which can move the gradients at and beside Au. In our tests it moved some heavy elements' by next to nothing, and Bi's in Bi₂Se₃ by over half.", "The line was fitted to shifts from −1.47 to +2.45 mm/s, so one outside that range may be further off."], "values": {"sites": {"Au1": {"isomer_shift_mm_per_s": null, "quadrupole_splitting_mm_per_s": -1.34, "Vzz_1e21_V_per_m2": -12.6, "asymmetry": 0, "Vzz_axis": "along c (towards a neighbouring Ga)"}, "Au2": {"isomer_shift_mm_per_s": null, "quadrupole_splitting_mm_per_s": 2.45, "Vzz_1e21_V_per_m2": 22.1, "asymmetry": 0.53, "Vzz_axis": "along c"}}}, "structure": {"cell": {"a": 4.835, "c": 10.076}, "sites": [["Ba", "2a", 0, 0, 0], ["Au", "2a", 0, 0, 0.3968], ["Au", "4b", 0, 0.5, 0.2412], ["Ga", "2a", 0, 0, 0.6467]], "relaxed_in": "r²SCAN", "starting_structure": "a guess, made by putting other elements into another crystal's structure, and relaxing or resizing it with learned potentials"}, "ground_state": {"method": "r²SCAN", "program": "dft", "energy_above_hull_meV_per_atom": 18, "magnetic_order": "none"}, "notes_on_the_results": {"notes": ["The parameters are for atoms at rest. Velocities are for the γ ray of 77.3 keV. The splitting has the sign of eQVzz, for the ground level's tabulated quadrupole moment Q of +547 mb (Stone, IAEA, INDC(NDS)-0833, 2021). A site's number counts its element's sites in the structure's order.", "At Au1 the isomer shift comes out as +3.92 mm/s.", "At Au2 the isomer shift comes out as +4.36 mm/s.", "By Löwdin's projections in the DFT code, Au1's d orbitals hold 9.71 electrons, and dxy + dx²−y² − (dxz + dyz)/2 − dz² is +0.05, with z along the axis of Vzz; Au2's d orbitals hold 9.69 electrons, and dxy + dx²−y² − (dxz + dyz)/2 − dz² is −0.02, with z along the axis of Vzz. These counts move charge from anions to cations, so they compare only between sites with like neighbours, and to about 0.03 electron. A positive imbalance makes Vzz more positive, but uneven p orbitals, which aren't counted, often outweigh it.", "The isomer shift is against a source in Pt, from the density at the nucleus by a straight line that is fitted to the measured shifts of 12 sites. It misses those by nearly a fifth of their range, so the shift isn't given as a value.", "The remaining notes are on the crystal's structure and ground state.", "The crystal lies 18 meV per atom above another structure of this formula, one from our own calculations in space group P4/nmm."]}, "run_times": {"this_property": ["r²SCAN single point with electric field gradients (5 atoms, 3,456 k-points): 2.2 min on 4 vCPUs (Intel Xeon).", "r²SCAN single point with electric field gradients on a coarser k-mesh as a check (5 atoms, 1,600 k-points): 32 s on 4 vCPUs (Intel Xeon).", "r²SCAN single point (5 atoms, 800 k-points): 21 s on 4 vCPUs (AMD EPYC).", "Together these used 12 vCPU-minutes."]}}